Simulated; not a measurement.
{"formula": "Na8SnSb4", "space_group": "Fd-3m", "property": "Mössbauer parameters", "of": {"nucleus": "119Sn"}, "method": {"name": "r²SCAN+rVV10", "program": "dft", "known_error": "In our tests its isomer shifts missed 27 measured ones by 0.12 mm/s on average, and its splittings were typically a quarter off, and too large for tin(II)."}, "notes": ["The parameters are for atoms at rest. Velocities are for the γ ray of 23.87 keV.", "The isomer shift is against CaSnO₃ or SnO₂, from the density at the nucleus by a straight line that is fitted to the measured shifts of 27 sites. How well it ranks similar crystals hasn't been tested.", "The values leave out spin–orbit coupling.", "The remaining notes are on the crystal's structure and ground state.", "With spin–orbit coupling a gap in r²SCAN+rVV10 is usually too narrow, so it needn't be nearer the real one than the gap without."], "caution": "The crystal's structure or ground state is in some doubt; see the notes after the results.", "values": {"sites": {"Sn": {"isomer_shift_mm_per_s": 1.77, "quadrupole_splitting_mm_per_s": 0}}}, "structure": {"origin_choice": 2, "cell": {"a": 14.717}, "sites": [["Na", "16c", 0, 0, 0], ["Na", "48f", 0.3963, 0.125, 0.125], ["Sn", "8a", 0.125, 0.125, 0.125], ["Sb", "32e", 0.2366, 0.2366, 0.2366]], "relaxed_in": "r²SCAN+rVV10", "starting_structure": "a measured one from the Crystallography Open Database"}, "ground_state": {"method": "r²SCAN+rVV10", "program": "dft", "energy_above_hull_meV_per_atom": 0, "magnetic_order": "none"}, "notes_on_the_results": {"notes": ["By Löwdin's projections, Sn's valence shell holds 1.35 s and 2.65 p electrons. These counts move charge from anions to cations, so they compare only between sites with like neighbours, and to about 0.03 electron. In a few test crystals an s electron was worth about +3.6 mm/s of shift, and a p electron −0.4.", "The remaining notes are on the crystal's structure and ground state.", "The ground state's band edges weren't searched for again with spin–orbit coupling, so its gap with that may be too wide.", "In r²SCAN+rVV10, a gap as narrow as this crystal's is often half the real one, or less."]}, "run_times": {"this_property": ["r²SCAN+rVV10 single point with electric field gradients (26 atoms, 4×4×4 k-mesh): 12 s on 16 vCPUs (AMD EPYC).", "r²SCAN+rVV10 single point (26 atoms, 4×4×4 k-mesh): 21 s on 16 vCPUs (AMD EPYC).", "Together these used 8.8 vCPU-minutes."]}}